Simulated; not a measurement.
{"material": "amorphous Si₃₅Al₂₆Mg₂₃B₁₆ oxynitride with 47% N", "nominal_atomic_percent": {"Al": 11.49, "B": 7.07, "Mg": 10.16, "N": 26.23, "O": 29.58, "Si": 15.47}, "how_its_cells_were_made": "The learned potential PET-MAD-S 1.6 cooled 6 melts of about 100 atoms (starting temperature 3800 to 4200 K) at 100 to 120 K/ps, with its pressure corrected to DFT's, to 45% of their starting temperature, and then to 300 K in a few ps. VASP, in r²SCAN+rVV10 without spin, then relaxed each glass's atoms and volume at 0 K. Springs kept the hot anions from pairing. So fast a quench leaves more disorder than a real glass has, and the composition may really crystallise or unmix.", "caution": "Some of these results are doubtful; see the notes after them.", "cell": "Number 1 of 6. One cell's values scatter about the glass's.", "atoms_in_the_cell": {"Al": 12, "B": 7, "Mg": 10, "N": 27, "O": 30, "Si": 16}, "structure": {"method": "A learned potential's quench, last relaxed in r²SCAN+rVV10 by our DFT code.", "cubic_cell_side_angstrom": 10.585, "positions_angstrom": {"Al": [[0.74, 1.93, 4.04], [1.43, 9.1, 4.19], [1.19, 7.15, 1.51], [4.82, 1.57, 8.87], [5.38, 2.95, 1.78], [0.83, 10.35, 2.02], [3.63, 7.86, 5.86], [10.02, 7.94, 9.53], [0.2, 7.26, 6.63], [7.69, 10.17, 8.83], [9.26, 5.48, 10.4], [8.52, 9.74, 0.86]], "B": [[8.41, 8.03, 2.91], [1.88, 5.56, 6.53], [9.8, 5.83, 2.66], [3.87, 7.76, 1.32], [4.1, 9.1, 3.37], [7.59, 4.76, 1.99], [6.81, 0.48, 6.73]], "Mg": [[3.82, 4.45, 8.4], [6.92, 7.52, 10.57], [9.24, 9.53, 6.01], [9.38, 2.32, 2.22], [5.6, 4.95, 4.08], [6.95, 4.16, 7.02], [5.13, 9.76, 0.55], [8.49, 2.11, 5.75], [2.54, 4.88, 2.56], [2.38, 7.94, 8.68]], "N": [[6.98, 10.45, 0.08], [8.03, 8.22, 1.61], [4.79, 4.81, 10.25], [8.95, 5.0, 1.77], [6.75, 8.54, 8.52], [6.45, 0.62, 5.27], [8.15, 0.27, 7.07], [10.17, 4.31, 9.32], [8.53, 6.85, 9.38], [5.73, 0.32, 7.77], [7.63, 4.25, 9.89], [7.99, 8.82, 4.23], [9.21, 6.88, 3.49], [5.86, 8.59, 5.96], [8.85, 3.44, 7.29], [9.96, 0.41, 1.21], [1.08, 0.76, 9.33], [5.72, 2.27, 10.53], [9.34, 9.64, 9.67], [0.49, 5.38, 6.67], [4.86, 7.67, 0.29], [6.32, 4.54, 2.24], [8.82, 7.44, 6.56], [2.99, 6.59, 1.37], [8.73, 1.72, 9.74], [3.2, 8.84, 4.41], [6.47, 6.09, 7.41]], "O": [[0.98, 8.64, 2.48], [7.0, 6.31, 4.8], [3.02, 6.21, 9.13], [0.03, 6.89, 0.25], [3.65, 4.4, 4.08], [5.63, 3.28, 8.22], [4.58, 6.4, 5.4], [0.98, 2.67, 2.38], [3.9, 8.62, 7.55], [5.25, 1.98, 3.23], [7.57, 2.09, 1.73], [1.11, 0.23, 3.72], [1.66, 3.03, 10.44], [2.19, 6.91, 6.35], [0.94, 2.91, 7.66], [3.89, 0.17, 9.83], [1.95, 8.98, 10.38], [4.26, 2.38, 5.68], [5.44, 9.45, 3.41], [2.21, 0.7, 1.17], [0.53, 7.96, 8.19], [3.75, 9.0, 1.99], [9.62, 2.07, 4.19], [1.74, 2.82, 5.05], [3.26, 2.41, 8.57], [0.35, 8.67, 5.47], [3.48, 3.16, 1.69], [0.61, 5.76, 2.58], [2.91, 4.58, 6.6], [6.59, 3.32, 5.2]], "Si": [[8.38, 7.23, 4.92], [5.98, 6.84, 6.02], [7.27, 1.52, 0.26], [10.04, 0.56, 10.03], [2.14, 2.41, 1.27], [3.97, 6.21, 10.45], [1.68, 2.33, 8.94], [8.77, 3.32, 9.07], [7.69, 7.15, 7.97], [10.42, 4.15, 7.63], [6.47, 9.57, 4.65], [2.33, 10.51, 10.19], [5.61, 2.05, 4.78], [6.03, 3.85, 9.79], [3.14, 3.5, 5.32], [5.47, 9.19, 7.58]]}}, "density": {"method": "The volume that VASP's r²SCAN+rVV10 gave after the learned potential's quench.", "known_error": "It was 4% from the measured density (root mean square) in 45 oxide glasses and dense films.", "g_per_cm3": 2.73}, "thermal_conductivity": {"method": "Calculated by the harmonic theory of Allen and Feldman, in r²SCAN+rVV10 without spin, by our plane-wave PAW DFT code. That relaxed the cell's atoms again at its volume, to 0.003 eV/Å, and found its force constants by perturbation theory, at 500 eV and Γ. They were interpolated to 4×4×4 wavevectors, with the long-ranged forces of the Born charges. A mode's diffusivity sums its couplings to the others by the heat flux, and we gave that sum's delta function a Gaussian's standard deviation of 1.6 meV, which is four spacings of the lower half of the modes. The modes have Bose–Einstein statistics, and the structure is frozen at every temperature. Anharmonicity, the long free paths of sound waves, any electrons' heat and a film's interfaces are left out.", "known_error": "It usually reads low, and it failed its check on films. For about 55 bulk oxide glasses at room temperature, it gave a median 0.8 of the measured value, and 0.65 to 1.1 for eight in ten. About a quarter of those were measured as diffusivities, which we multiplied by our own heat capacities. For 19 oxide and nitride films the median was 0.8 too, but that range was 0.5 to 1.6, and it predicted the changes between one laboratory's films no better than assuming none. In–Zn and In–Ga–Zn oxides read 0.45 to 0.75, and no oxide of Hf or Zr could be checked. Other temperatures are nearly unchecked, and the cold values can be much lower still, as Si₃N₄'s was at 100 K.", "cautions": ["Some of these results are doubtful; see the notes after them."], "at_300_k_w_per_m_k": 1.1, "along_x_y_and_z_at_300_k_w_per_m_k": [1.27, 1.02, 1.02], "by_temperature_w_per_m_k": {"100 K": 0.472, "150 K": 0.714, "200 K": 0.888, "250 K": 1.01, "300 K": 1.1, "400 K": 1.22, "500 K": 1.29, "600 K": 1.34}, "notes_on_the_results": {"cautions": ["In this cell, halving or doubling the Gaussian changes the value at 100 K by 10%."]}}, "dielectric_response": {"method": "Perturbation theory in r²SCAN+rVV10 by our DFT code, on a shifted 2×2×2 mesh, with the ions' part from the harmonic modes at Γ. One soft mode can dominate that part in a cell.", "known_error": "These weren't themselves checked against measurements. In 356 oxide cells both constants were a median 2% above those of a method in VASP, whose static constant erred by about 25% against measured oxides. That one was 1.6 to 1.8 times too high for five of nine films with much La or Zr, and only 0.4 to 0.6 of the four highest measured constants, those of Nb₂O₅, SrTa₂O₆, LaLuO₃ and a bismuth borate.", "electronic_dielectric_constant": 3.14, "static_dielectric_constant": 7.94, "mean_born_charges_e": {"Al": 2.73, "B": 1.91, "Mg": 2.07, "N": -2.17, "O": -1.84, "Si": 2.94}}, "notes_on_the_results": {"caution": ["In this cell, as last relaxed in r²SCAN+rVV10 by our DFT code, boron has only two neighbours within 2 Å at 1 of 7 sites. The learned potential's fast quench often leaves such atoms, which a real glass needn't have. In r²SCAN+rVV10, cells with them typically have a harmonic mode at 1,800 to 2,100 cm⁻¹, which cells without them lack."]}, "run_times": ["r²SCAN+rVV10 relaxation, perturbation theory with a field and Allen–Feldman sums in our DFT code (102 atoms): 411 s on 16 vCPUs (AMD EPYC)."]}